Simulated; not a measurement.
{"formula": "C18H8S6", "space_group": "P2_1/c", "property": "orbital make-up of the electronic states", "method": {"name": "r²SCAN+rVV10, with Löwdin's projections of the states", "program": "our DFT code", "known_error": "In our tests on 61 crystals, our DFT code and VASP agreed within 0.05 eV on a centre and 1 point on a share nine times in ten, but another choice of orbitals often changes a share by 10 to 60% of itself, and typically moves a centre by 0.1 eV, or by 0.3 for an early metal's d and 0.7 for a metal's p."}, "notes": ["Our DFT code projects the states on free atoms' orbitals, made orthogonal by Löwdin's method, and our own script averages over energy, so counts and shares are approximate.", "A shell's centre is the mean energy of the middle 80% of its filled states, over all its element's atoms, and its marks are the means around their 10% and 90% points. Its count includes its share of the bonds, so a formally empty shell has one too.", "Energies are from the valence-band top, and states are counted down to −12 eV, or −17 for C 2p and S 3p. A shell may have gaps between its marks, so its centre is a mean and needn't be a level. Weight in a distant band can pull a mark far out, and the centre too.", "The shares of the highest filled and the lowest empty state are means over any states that are degenerate with them. Those within 0.3 eV can differ, since a flatter band nearby can outweigh that state.", "The rest of the states lies in shells that aren't named, such as most elements' outer s, or in no orbital, as between the atoms."], "caution": "The crystal's structure or ground state is in some doubt; see the notes after the results.", "structure": {"cell": {"a": 6.167, "b": 4.706, "c": 27.428, "beta": 97.81}, "sites": [["C", "4e", 0.029, 0.1312, 0.3047], ["C", "4e", 0.0595, 0.5731, 0.8427], ["C", "4e", 0.1024, 0.5772, 0.4104], ["C", "4e", 0.121, 0.1171, 0.9496], ["C", "4e", 0.2112, 0.1538, 0.2816], ["C", "4e", 0.2668, 0.6992, 0.8491], ["C", "4e", 0.2926, 0.6043, 0.3882], ["C", "4e", 0.3269, 0.2387, 0.9582], ["C", "4e", 0.3998, 0.0613, 0.4959], ["H", "4e", -0.0081, 0.1705, 0.971], ["H", "4e", 0.1168, 0.7579, 0.2051], ["H", "4e", 0.2356, 0.2076, 0.7516], ["H", "4e", 0.2789, 0.0097, 0.52], ["S", "4e", 0.1073, 0.2043, 0.6164], ["S", "4e", 0.421, 0.5685, 0.8062], ["S", "4e", 0.4966, 0.112, 0.9168]], "relaxed_in": "r²SCAN+rVV10", "starting_structure": "a measured one from the Crystallography Open Database"}, "values": {"filled_shells": {"C 2p": {"electrons_per_atom": 3.0, "centre_eV": null, "lower_mark_eV": null, "upper_mark_eV": -1.7}, "H 1s": {"electrons_per_atom": 0.7, "centre_eV": -7.14, "lower_mark_eV": -10.1, "upper_mark_eV": -4.8}, "S 3p": {"electrons_per_atom": 3.9, "centre_eV": -4.58, "lower_mark_eV": -9.1, "upper_mark_eV": -1.4}}, "shares_within_0.3_eV_of_the_valence_band_top_percent": {"C 2p": 94, "S 3p": 4, "the rest": 2}, "shares_within_0.3_eV_of_the_conduction_band_bottom_percent": {"C 2p": 78, "S 3p": 18, "the rest": 4}, "shares_of_the_highest_filled_state_percent": {"C 2p": 95, "S 3p": 4, "the rest": 2}, "shares_of_the_lowest_empty_state_percent": {"C 2p": 81, "S 3p": 15, "the rest": 4}}, "ground_state": {"method": "r²SCAN+rVV10", "program": "our DFT code", "energy_above_hull_meV_per_atom": 227, "magnetic_order": "none"}, "notes_on_the_results": {"notes": ["Part of C 2p lies far down, among the s bands, which pull its lower mark down to −12.4 eV, and can pull its centre too, which comes out at −6.27 eV, so neither is given as a value.", "The remaining notes are on the crystal's structure and ground state.", "In our tests on crystals of molecules, so narrow a gap in r²SCAN+rVV10 was typically 25 to 40% narrower than HSE06's, which may itself be too narrow."]}, "run_times": {"this_property": ["Our DFT code, r²SCAN+rVV10 single point with density of states (64 atoms, 72 k-points, 324-point k-mesh for the density of states): 95 s on 16 vCPUs (AMD EPYC)."]}}